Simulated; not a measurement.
{"formula": "MoNi12Ge3", "space_group": "P4/mmm", "property": "optical response and colour of a metal", "method": {"name": "r²SCAN", "program": "dft", "known_error": "In our tests on 21 metals, its reflectance near 633 nm missed the measured one by 4 percentage points in the median, but by 19 to 28 in copper, TiN and AuAl₂, and in an earlier test by 38 in VN."}, "notes": ["The spectrum is that of independent particles, without local fields or spin–orbit coupling. The free electrons' damping isn't calculated, but taken as 0.1 eV. The transitions between bands are smeared by 0.1 eV, and their lifetimes, which would smooth peaks and dips, are left out.", "A reflectance is a flat surface's at normal incidence, and the colour is that of its mirror reflection in daylight. They and ε are means over polarisations. The film is free-standing and has that mean ε, and the sunlight is AM1.5G. The sphere is far smaller than the wavelength, and a value for a range is a mean over photon energy.", "The lowest plasmon is taken as the first energy at which ε₁ rises through zero with an ε₂ under 2, or under 5 if that zero is sharp. The strongest peak of energy loss can lie far higher. Over 8 eV ε₁ often grazes zero, so the plasmon can be many eV wide, and another zero could have counted. Its energy hasn't been tested against measurement."], "values": {"unscreened_plasma_energy_of_free_electrons_eV": 2.37, "least_unscreened_plasma_energy_over_polarisations_eV": 1.46, "polarisation_of_plasmon_and_onset": "across c", "lowest_plasmon_eV": 17.98, "interband_onset_eV": null, "reflectance_percent": {"450 nm": 60, "550 nm": 65, "633 nm": 68, "650 nm": 68}, "permittivity_at_633_nm": {"ε1": -12, "ε2": 31}, "interband_ε2": {"0.5 eV": 49, "0.75 eV": 52, "1 eV": 52, "1.25 eV": 64, "1.5 eV": 53, "2 eV": 30, "3 eV": 14, "5 eV": 8.5}, "plasmonic_quality_−ε1/ε2_at_633_nm": 0.38, "colour_CIELAB": {"L*": 85, "a*": 0, "b*": 5, "C*": 5}, "sunlight_absorbed_by_an_opaque_piece_percent": 35, "daylight_through_a_10_nm_film_percent": 17, "width_of_hyperbolic_range_eV": 0.0, "absorption_of_a_small_sphere_in_water_um2_per_um3": {"400 to 700 nm": 13, "700 to 1350 nm": 2.5}, "mean_interband_ε2_from_800_to_2500_nm": 55}, "structure": {"cell": {"a": 3.549, "c": 14.201}, "sites": [["Mo", "1a", 0, 0, 0], ["Ni", "1c", 0.5, 0.5, 0], ["Ni", "1d", 0.5, 0.5, 0.5], ["Ni", "2h", 0.5, 0.5, 0.2508], ["Ni", "4i", 0, 0.5, 0.1261], ["Ni", "4i", 0, 0.5, 0.3758], ["Ge", "1b", 0, 0, 0.5], ["Ge", "2g", 0, 0, 0.2555]], "relaxed_in": "r²SCAN", "starting_structure": "a calculated one from the Alexandria database"}, "ground_state": {"method": "r²SCAN", "program": "dft", "energy_above_hull_meV_per_atom": 28, "magnetic_order": "none"}, "notes_on_the_results": {"notes": ["The free electrons' plasma energy is 2.37 eV (2.7 across c and 1.5 along c). The plasmon is given for light polarised across c, where the crystal conducts best. That polarisation's ε₁ first rises through zero at 0.43 eV, but with an ε₂ of 64 that is too damped to count as a plasmon. The lowest zero that is sharp, or has little loss, is the plasmon at 17.98 eV.", "Up to 8 eV, the mean ε₂ of the transitions between bands has a local peak of 64 at 1.2 eV. For light polarised across c, the ε₂ of the transitions between bands is already over 1 at 0.3 eV, the lowest energy that is looked at, so no onset is given. A clear window, in which it stays under 1 just above the plasmon, is looked for only where the plasmon lies under 5 eV.", "At 633 nm, depending on the polarisation, it reflects 69% across c and 65% along c, a contrast of 3 points by the unrounded values.", "The absorption of a small sphere of it in water has no strong, clear peak between 0.5 and 5 eV, but rises to 58 μm² per μm³ by 5 eV. The sphere's plasmon needs ε₁ near −3.5 and a small ε₂.", "From 1.40 eV to 1.60 eV, ε₁ is negative for one polarisation and positive for another, and that is the widest of several such stretches. But to count as hyperbolic it has to be larger in size than ε₂ in both, and no such range is 0.05 eV wide. Within that stretch it comes nearest at 1.52 eV, where ε is −5.3 + 54i across c and 5.0 + 50i along c."]}, "run_times": {"this_property": ["r²SCAN single point with independent-particle optics (16 atoms, 324 k-points, 162-point k-mesh for the optics, 263 bands, k·p interpolation between the k-points): 4.0 min on 4 vCPUs (Intel Xeon)."]}}